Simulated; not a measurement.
{"formula": "Cr2VTe4", "space_group": "C2/m", "property": "surface energy and work function", "of": {"face": "(2 0 -1)", "termination": "Te, with Cr at 0.29 Å, Te at 0.54 Å and V at 1.77 Å beneath it as cut"}, "method": {"name": "r²SCAN on a slab", "program": "dft", "known_error": "In our r²SCAN tests on four faces of Fe and Ni, work functions were 0.25 to 1.0 eV too low, and Fe's mean surface energy matched measurement; other magnets' are untested."}, "notes": ["The slab was started in the crystal's magnetic order, and no other was tried at the face.", "The surface stress is rough: in our test on one face of a metal, it went from 0.8 to 1.9 N/m with the mesh and the thickness.", "The moments are sizes, for each element's outermost atoms, however deep those lie. Each is within a sphere whose radius is about 0.4 of its atom's shortest bond, so a change in that bond at the face changes the value by that alone.", "The cut breaks 6.9 Cr–Te (2.80 Å) bonds per nm², for the two new faces together.", "The slab is bare and stoichiometric. A learned potential (PET-OMat) chose its cut and starting positions, from which r²SCAN relaxed it. A reconstruction may have been missed, and no other thickness was tried.", "The values leave out spin–orbit coupling.", "The remaining notes are on the crystal's structure and ground state.", "r²SCAN can give a metal moments that are too large, or that the real one lacks, and can choose the wrong order."], "caution": "Some of these results are doubtful; see the notes after them.", "structure": {"cell": {"a": 14.278, "b": 4.004, "c": 6.978, "beta": 118.43}, "sites": [["Cr", "4i", 0.2601, 0, 0.2751], ["V", "2a", 0, 0, 0], ["Te", "4i", 0.1244, 0, 0.4524], ["Te", "4i", 0.368, 0, 0.0286]], "relaxed_in": "r²SCAN", "starting_structure": "a calculated one from the Materials Project", "slab": {"atoms": 14, "thickness_A": 12.1, "surface_cell": {"a": 4.0, "b": 7.5, "gamma": 74.5}}}, "values": {"surface_energy_J_per_m2": 0.28, "work_function_eV": 4.85, "tensile_surface_stress_averaged_over_directions_N_per_m": 1.0, "outer_atoms_move_out_from_slab_middle_A": {"Te": 0.04}, "moment_within_spheres_of_topmost_atoms_μB": {"Cr": 3.46, "V": 2.39}, "their_moment_within_spheres_in_the_crystal_μB": {"Cr": 3.32, "V": 2.45}}, "ground_state": {"method": "r²SCAN", "program": "dft", "energy_above_hull_meV_per_atom": 2, "magnetic_order": "ferromagnetic"}, "notes_on_the_results": {"notes": ["The atoms of so soft a crystal can stay where the learned potential left them, with forces under the limit, so the outer atoms' moves are unsure.", "The remaining notes are on the crystal's structure and ground state.", "An estimate puts this formula's other structure higher. It rests on a stored DFT result in the DFT code's r²SCAN+rVV10, shifted by a fit to the scale of the DFT code's r²SCAN. Only the shift depends on a structure that a learned potential relaxed."]}, "run_times": {"this_property": ["The learned potential PET-OMat, first guess at the structure, which DFT may not use (7 atoms): 8 s on 4 vCPUs (AMD EPYC).", "The learned potential PET-OMat, screening and relaxations of candidate slabs, 3 runs (at most 96 atoms): from 35 s (1 face) to 2.8 min (16 faces) on 16 vCPUs, summing to 4.1 min.", "r²SCAN relaxation in a fixed cell, 5 runs (spin-polarised, cell with vacuum): from 33 s (14 atoms, 45 k-points, 5 steps) to 3.4 min (28 atoms, 25 k-points, 5 steps) on 16 vCPUs (AMD EPYC), summing to 8.5 min.", "r²SCAN single point, 10 runs (spin-polarised): from 57 s (7 atoms, 1,232 k-points) to 3.6 min (28 atoms, 56 k-points, cell with vacuum) on 16 vCPUs (AMD EPYC), summing to 17 min.", "Together these used 7.8 vCPU-hours.", "These runs were for 5 cuts of its faces together."]}}